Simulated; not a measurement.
{"material": "Im-3m Cr(110) on Fd-3m HfMo₂(110)", "family": "joints between two conductors", "design": {"substrate": "HfMo2", "film": "Cr", "fit": 1}, "method": "One abrupt interface between two stoichiometric slabs in vacuum, at 0 K, with the film strained to the substrate. Indices are on the axes of each space group's standard setting. Each crystal was relaxed beforehand in r²SCAN+rVV10 in VASP. The learned potential PET-MAD ranked its faces and endings, and with D3 chose the arrangement, and but for magnetic metals and some other magnets set the film's thinning and inner displacements and each slab's far face, which DFT holds as they are. r²SCAN+rVV10 in our DFT code (PAW, 480 eV, dipole correction) relaxed up to 6 Å on each side of the interface, and the same atoms of each slab alone, for up to three pairs of endings. The values are those of the pair with the highest work of separation less the cost of its two cuts, which is the potential's less what the bare slabs gain in DFT.", "check_against_measurements": {"summary": "The works were compared with published values for 30 pairs. The 6 pairs of solid elements, whose values rest on estimated surface energies, were 0.27 J/m² off (root mean square), but the 24 of a metal on a carbide, nitride or boride, mostly measured as liquid drops and then raised by 28% (the median by which the solid metals' calculated surface energies exceed their liquids' measured surface tensions), were 1.3 J/m² too high on average, and their differences hardly beat predicting none (1.15 against 1.26 J/m²). The work functions of 41 faces, nearly all of elements, were 0.31 eV off, and 0.11 eV too low on average. Works between other compounds, and the distance, are unchecked. About a fifth of the library was added after this comparison: most of its magnets, ordered alloys and semimetals, every crystal of over 24 atoms, and those with Pr, Nd or a noble gas.", "properties": {"work of separation": {"bar": "missed, with an error in a change of 1.18 J/m², against a bar of 0.45 and 1.44 for predicting no change", "least_change_taken_as_resolved": "1.45 J/m²"}, "contact potential": {"bar": "missed, with an error in a change of 0.41 eV, against a bar of 0.30 and 0.82 for predicting no change", "least_change_taken_as_resolved": "0.45 eV"}}}, "warnings": ["r²SCAN makes chromium's moments several times too large, and its real order is a spin-density wave, so these values needn't be real chromium's.", "Chromium's calculated lattice constant is 2.3% over the measured one, so the strains aren't real chromium's.", "Nothing tests how far the two crystals would react in time, or whether this interface could be grown. Other faces, endings or oxygen contents can give very different values."], "substrate": {"formula": "HfMo2", "space_group": "Fd-3m", "lattice_lengths_A": [7.535, 7.535, 7.535], "face": "(110)", "cells_in_the_ending": 1, "outer_planes_before_relaxing": "Hf₂Mo₂, Mo₂ at 1.3 Å, Hf₂Mo₂ at 2.7 Å", "on_the_relaxed_bare_face": "each element's outermost atom lies at a depth of 0.0 Å for Mo and 0.1 Å for Hf", "bare_work_function_eV": 4.11}, "film": {"formula": "Cr", "space_group": "Im-3m", "lattice_lengths_A": [2.951, 2.951, 2.951], "face": "(110)", "cells_in_the_ending": 1, "outer_planes_before_relaxing": "Cr₂, Cr₂ at 2.1 Å", "space_group_note": "The group is that without the spins. The cell was relaxed in a magnetic order of lower symmetry.", "note": "The lattice lengths are the unstrained crystal's, and the bare levels the strained film's.", "bare_work_function_eV": 4.43}, "fit": "3 cells of Cr(110) on 1 of HfMo₂(110), with [1-11] along [1-10], in 40.1 Å² and 66 atoms; the film is strained by +4.2% and +4.2% in the plane and −4.7% along its normal", "values": {"work_of_separation_J_per_m2": 4.3, "shortest_distance_across_A": 2.6, "contact_potential_eV": 0.32}, "standard_errors": {"work_of_separation_J_per_m2": 0.16, "contact_potential_eV": 0.14, "shortest_distance_across_A": 0.15}, "definitions": {"work_of_separation_J_per_m2": "The energy to part the interface into two relaxed slabs, with the film still strained.", "shortest_distance_across_A": "The shortest distance between an atom of the substrate and one of the film.", "contact_potential_eV": "The film's work function less the substrate's, on the bare faces that join.", "standard_errors": "Rough allowances for tied endings, a field in a slab, charge in r²SCAN's bands or a semimetal's gap on the k-mesh. They aren't statistical, and leave out the method's own error."}, "search": ["the learned potential PET-MAD, with D3's dispersion, relaxed 30 placings of 3 pairs of endings, and has a work of separation of 4.99 J/m² for this one", "HfMo₂ ends, before relaxing and in one cell of its face, in Hf₂Mo₂, Mo₂ at 1.3 Å, Hf₂Mo₂ at 2.7 Å", "Cr ends, before relaxing and in one cell of its face, in Cr₂, Cr₂ at 2.1 Å", "the potential has no spin, and was given V in place of Cr", "in the search, magnetic Cr kept its bulk's structure throughout"], "other_endings": ["in the same DFT with HfMo₂ ending in Mo, Hf₂Mo₂ at 1.3 Å, Mo₂ at 2.7 Å (the cut goes through a plane of Mo₂, and leaves it partly filled, with Mo), which ranks 0.18 J/m² behind: contact potential +0.32 eV and work of separation 4.13 J/m², with a bare work function of 4.11 eV for HfMo₂ and Cr–Mo nearest across (its joined cell's furthest atom, of Cr, moved 0.48 Å)", "in the same DFT with HfMo₂ ending in Mo₂, Hf₂Mo₂ at 1.3 Å, Mo₂ at 2.7 Å, which ranks 0.33 J/m² behind: contact potential +0.60 eV and work of separation 3.99 J/m², with a bare work function of 3.83 eV for HfMo₂ and Cr–Mo nearest across (its joined cell's furthest atom, of Mo, moved 0.65 Å)", "another pair of endings ties with the first, in this ranking or in the potential's alone, so its values could have come first"], "bonding": "shortest distance across 2.60 Å (Cr–Mo, the film's atom first); contacts within 1.17 times their covalent radii and 0.7 Å of both atoms' shortest: Cr–Mo 19.9 per nm² at 2.60–3.07 Å, Cr–Hf 14.9 per nm² at 2.80–2.88 Å", "magnetism": ["bulk Cr is antiferromagnetic, with 2.7 µB on Cr, which came lowest from 3 collinear starts in VASP's r²SCAN before it was relaxed, by 293 meV for each magnetic atom; longer and non-collinear orders weren't tried, and the real crystal's may differ", "in our DFT code's spheres, which differ from VASP's, its magnetic atoms nearest the interface have 2.8 to 3.0 µB on Cr, against 3.2 µB on Cr at the bare face; inside the slab they have 2.6 µB on Cr", "Cr's cells are counted as magnetic ones, and its slab's moments needn't cancel", "with spins started as in the bulk, the joined cell has 0.4 µB, and its parts 0.0"], "moments_of_the_structures_atoms_bohr_magnetons": [-0.0, -0.0, -0.0, -0.0, -0.0, 0.0, -0.0, -0.0, -0.0, -0.0, 0.0, -0.01, 0.01, 0.01, -0.0, -0.0, 0.01, -0.0, -0.01, -0.01, -0.0, -0.0, 0.0, 0.05, -0.0, -0.0, 0.02, 0.02, 0.35, -0.2, 3.15, -3.15, 2.62, -2.62, 2.64, -2.64, 2.72, -2.71, 2.67, -2.6, 2.77, -2.81, 3.15, -3.15, 2.62, -2.62, 2.64, -2.64, 2.72, -2.71, 2.85, -2.65, 2.77, -2.81, 3.15, -3.15, 2.63, -2.62, 2.64, -2.64, 2.7, -2.7, 2.67, -2.65, 2.78, -2.96], "structure": {"cell_A": [[5.328, 0.0, 0.0], [0.0, 7.535, 0.0], [0.0, 0.0, 38.4]], "symbols": "Mo Mo Hf Hf Mo Mo Mo Mo Hf Hf Mo Mo Mo Mo Hf Hf Mo Mo Mo Mo Hf Hf Mo Mo Mo Mo Hf Hf Mo Mo Cr Cr Cr Cr Cr Cr Cr Cr Cr Cr Cr Cr Cr Cr Cr Cr Cr Cr Cr Cr Cr Cr Cr Cr Cr Cr Cr Cr Cr Cr Cr Cr Cr Cr Cr Cr", "substrate_atoms": 30, "positions_from_the_learned_potential_A": [[2.68, 2.86, 7.36], [0.01, 6.56, 7.36], [2.67, 5.65, 8.52], [0.01, 3.78, 8.53], [1.34, 0.94, 8.45], [4.0, 0.94, 8.46], [0.0, 6.57, 9.81], [2.67, 2.85, 9.81], [0.0, 1.89, 11.12], [2.67, 0.0, 11.12], [4.0, 4.71, 11.14], [1.33, 4.71, 11.14], [2.66, 2.83, 12.45], [0.0, 6.59, 12.45], [2.66, 5.65, 13.78], [0.0, 3.77, 13.78], [1.33, 0.94, 13.78], [4.0, 0.94, 13.78], [0.0, 6.6, 15.1], [2.66, 2.82, 15.1], [5.32, 1.86, 16.39], [2.67, 0.02, 16.39], [3.99, 4.7, 16.4], [1.33, 4.7, 16.4], [2.66, 2.85, 17.86], [0.0, 6.55, 17.85], [2.63, 5.69, 18.85], [0.03, 3.73, 18.85], [1.33, 0.94, 19.05], [4.0, 0.93, 19.02], [4.88, 5.96, 31.04], [3.99, 0.93, 31.04], [3.11, 7.21, 29.06], [0.44, 7.21, 29.06], [4.88, 5.96, 27.07], [3.99, 0.93, 27.07], [3.11, 7.21, 25.08], [0.44, 7.21, 25.08], [4.88, 5.96, 23.09], [3.99, 0.93, 23.09], [3.11, 7.21, 21.1], [0.44, 7.21, 21.1], [1.33, 0.93, 31.04], [0.44, 3.44, 31.04], [4.88, 2.19, 29.06], [2.22, 2.19, 29.06], [1.33, 0.93, 27.07], [0.44, 3.44, 27.07], [4.88, 2.19, 25.08], [2.22, 2.19, 25.08], [1.33, 0.93, 23.09], [0.44, 3.44, 23.09], [4.88, 2.19, 21.1], [2.22, 2.19, 21.1], [3.11, 3.44, 31.04], [2.22, 5.96, 31.04], [1.33, 4.7, 29.06], [3.99, 4.7, 29.06], [3.11, 3.44, 27.07], [2.22, 5.96, 27.07], [1.33, 4.7, 25.08], [3.99, 4.7, 25.08], [3.11, 3.44, 23.09], [2.22, 5.96, 23.09], [1.33, 4.7, 21.1], [3.99, 4.7, 21.1]], "relaxed_positions_A": [[2.68, 2.86, 7.36], [0.01, 6.56, 7.36], [2.67, 5.65, 8.52], [0.01, 3.78, 8.53], [1.34, 0.94, 8.45], [4.0, 0.94, 8.46], [0.0, 6.57, 9.81], [2.67, 2.85, 9.81], [0.0, 1.89, 11.12], [2.67, 0.0, 11.12], [4.0, 4.71, 11.14], [1.33, 4.71, 11.14], [2.66, 2.83, 12.45], [0.0, 6.59, 12.45], [2.66, 5.65, 13.78], [0.0, 3.77, 13.78], [1.33, 0.94, 13.78], [4.0, 0.94, 13.78], [-0.0, 6.59, 15.09], [2.66, 2.83, 15.09], [5.33, 1.86, 16.4], [2.66, 0.02, 16.4], [4.0, 4.71, 16.43], [1.33, 4.71, 16.43], [2.65, 2.82, 17.8], [0.01, 6.6, 17.8], [2.66, 5.71, 18.92], [0.0, 3.7, 18.92], [1.33, 0.94, 19.03], [3.99, 0.94, 18.97], [4.88, 5.96, 31.33], [3.99, 0.93, 31.33], [3.1, 7.21, 29.34], [0.44, 7.21, 29.34], [4.88, 5.96, 27.35], [3.99, 0.93, 27.35], [3.1, 7.22, 25.29], [0.44, 7.22, 25.29], [4.87, 5.97, 23.24], [3.99, 0.93, 23.22], [3.07, 7.24, 21.23], [0.4, 7.12, 21.04], [1.33, 0.93, 31.33], [0.44, 3.45, 31.33], [4.88, 2.19, 29.34], [2.21, 2.19, 29.34], [1.33, 0.93, 27.35], [0.44, 3.45, 27.35], [4.88, 2.19, 25.29], [2.22, 2.18, 25.29], [1.33, 0.93, 23.22], [0.46, 3.44, 23.25], [4.91, 2.16, 21.23], [2.26, 2.28, 21.05], [3.1, 3.45, 31.33], [2.21, 5.96, 31.33], [1.33, 4.7, 29.34], [3.99, 4.7, 29.34], [3.1, 3.45, 27.35], [2.21, 5.96, 27.35], [1.33, 4.7, 25.3], [3.99, 4.7, 25.29], [3.11, 3.44, 23.24], [2.19, 5.97, 23.25], [1.33, 4.7, 21.25], [3.99, 4.7, 21.26]], "largest_force_eV_per_A": 0.06}, "run_times": ["structure search with the learned potential PET-MAD and D3 (66 atoms): 138 s on 16 vCPUs (AMD EPYC).", "r²SCAN+rVV10 relaxation of a slab in our DFT code, 7 runs (30 to 66 atoms): 61 to 859 s each on 16 vCPUs (AMD EPYC, Intel Xeon).", "r²SCAN+rVV10 single point of a slab in our DFT code, 7 runs (30 to 66 atoms): 27 to 914 s each on 16 vCPUs (AMD EPYC, Intel Xeon)."]}